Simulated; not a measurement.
{"material": "amorphous SiO₂/largely crystalline HfO₂ with an oxide layer of 75% Lu and 25% Sn", "family": "dipole layers between amorphous silica and largely crystalline hafnia", "design": {"dopant": "Sn", "codopant": "Lu", "share": 75}, "added_cations_1e14_per_cm2": {"Lu": 5.44, "Sn": 1.81}, "method": "Learned potentials made this structure. NEP89 quenched the two films, and PET-MAD relaxed them, and then, with every mass set to 25 u, melted the middle of the stack at 5000 K, held it at 3200 K for 4.5 ps, cooled it to 1400 K in 9 ps and then to 100 K, and relaxed it. r²SCAN at 500 eV (PAW, Γ point, dipole correction) then relaxed it for up to 12 steps, towards 0.12 eV/Å. Atoms tagged 0 stayed where the potentials put them, and those tagged 2 moved as one body. The undoped stacks' and crystalline oxides' values were calculated beforehand in the DFT code, with the same PAW files. A threshold shift is the vacuum step of a blank, which is the same stack with a layer of HfO₂, less this stack's.", "check_against_measurements": "This method missed its check: for six elements, differences between mean shifts were 0.32 V off, where 0.25 was allowed and predicting no change gives 0.44. That supports a large change's direction, and not its size. The other quantities are unchecked. No measured shift was compared for Lu. No measured shift was compared for Sn.", "limits": "There is no silicon channel, gate metal or fixed charge, and the layer was put at the interface by hand. The potentials have no explicit long-range electrostatics. PET-MAD's energies favour large dipoles more than r²SCAN's do, so it probably exaggerates differences between layers. The slab's free faces can set its gap. The melt's height is fixed by an assumed volume for each oxide, which the added thickness mostly repeats.", "note": "This is one small glass. Its step scatters from glass to glass by 0.6 to 1.2 V, depending on the layer, so only the mean of many is a prediction. A state's shares are as the DFT code divides it among the atoms, and another division would give other shares.", "zero_of_the_shifts": "The blank only adds HfO₂ to HfO₂, which should shift nothing, yet its vacuum step lies 0.26 ± 0.05 V from that of the stack with no layer, for an unknown cause. So the zero of these shifts is unsure by about that much, and those from the blank were mostly more negative than the measured ones.", "threshold_shift_of_all_cells_V": {"mean": -0.332, "standard_error": 0.072, "cells": 120, "mean_from_the_stack_with_no_layer": -0.061}, "r2SCAN": {"vacuum_step_hafnia_less_silica_eV": -1.752, "slab_gap_eV": 3.814, "highest_filled_state_shares": {"O": 0.93, "Si": 0.03, "Hf": 0.0, "Lu": 0.03, "Sn": 0.0}, "lowest_empty_state_shares": {"O": 0.56, "Si": 0.02, "Hf": 0.14, "Lu": 0.05, "Sn": 0.23}, "threshold_shift_V": 0.164, "largest_force_left_eV_per_angstrom": 0.082, "dopants": {"Lu": {"effective_coordination_number": 5.48, "oxygen_bond_angstrom": 2.222, "share_of_its_oxygens_on_Si": 0.46, "share_of_its_oxygens_on_Hf": 0.57}, "Sn": {"effective_coordination_number": 4.83, "oxygen_bond_angstrom": 2.023, "share_of_its_oxygens_on_Si": 0.64, "share_of_its_oxygens_on_Hf": 0.36}}, "Si_O_Si_bridges": 38, "oxygens_on_one_Si": 19, "O_O_bonds": 0}, "structure_from_the_learned_potentials": {"cell_angstrom": [10.5, 10.5, 29.0], "elements": "O Si O O Si O O O O O O O Si Si O O Si Si O O Si O O O O O O Si Si O Si Si O Si Si Si O Si O O O Si Si O O O O O Si Si O O Si Si O O O O O O Si O O O O Si O O O O Si O O O O Hf O O Hf O O O O O O O Hf O O O O O O Hf O O O O Hf O O O Hf Hf O O Hf Hf O O O O O O O O Hf O Hf O Hf Hf O Hf O Hf O Hf O Hf Hf O Hf O O Hf O Hf Hf O O Hf O Hf O O Lu O O Lu O O Lu Sn Lu Lu O O O O Lu O Sn O O", "tags": "111010100010011100000100100111111011000101011111000100100001010010110010122222112211112221212122112212111122211111121222122221212111212122211211111111111111111111111", "positions_angstrom": [[6.15, 4.879, 14.272], [0.786, 9.078, 10.591], [4.28, 10.321, 14.747], [10.174, 3.996, 5.153], [5.381, 0.767, 14.11], [6.128, 1.006, 5.631], [5.468, 1.384, 10.026], [4.032, 7.667, 8.255], [0.287, 7.834, 7.469], [8.171, 8.088, 7.819], [6.706, 7.664, 19.857], [9.475, 1.37, 5.545], [5.433, 10.312, 6.526], [3.541, 4.07, 9.46], [9.959, 8.571, 9.776], [9.418, 2.189, 11.649], [9.619, 8.668, 8.219], [2.504, 10.096, 6.787], [2.319, 4.42, 5.532], [2.261, 8.677, 5.985], [0.765, 8.012, 5.925], [6.892, 6.89, 9.886], [1.303, 0.606, 6.414], [10.314, 9.224, 5.314], [8.916, 9.37, 13.765], [5.412, 8.695, 6.208], [7.575, 3.194, 5.455], [9.936, 6.309, 15.287], [4.66, 0.494, 11.146], [2.365, 3.337, 10.162], [7.447, 5.917, 14.107], [8.611, 2.909, 10.428], [0.84, 9.307, 14.621], [4.936, 7.294, 6.95], [5.209, 3.804, 15.075], [0.44, 0.342, 15.112], [6.409, 2.52, 7.758], [6.594, 1.3, 8.819], [6.242, 6.45, 7.398], [9.846, 3.816, 9.735], [8.523, 5.543, 8.377], [10.324, 8.566, 13.535], [10.264, 0.127, 6.198], [8.023, 1.606, 9.534], [1.483, 0.461, 16.333], [3.324, 1.14, 11.715], [4.498, 7.525, 16.407], [4.376, 9.543, 10.359], [9.132, 2.937, 5.862], [0.816, 5.0, 5.786], [6.099, 10.469, 8.008], [0.913, 0.16, 10.477], [6.217, 2.586, 6.132], [9.75, 4.507, 8.251], [10.226, 6.999, 13.857], [9.269, 3.171, 7.466], [0.504, 5.069, 7.384], [4.152, 6.164, 6.074], [0.719, 6.55, 5.221], [2.113, 8.181, 10.187], [3.755, 4.588, 6.305], [4.167, 2.261, 18.298], [2.544, 9.824, 8.379], [3.454, 4.271, 7.868], [4.759, 4.742, 10.15], [7.463, 6.754, 8.39], [5.02, 2.394, 14.315], [7.349, 3.834, 10.814], [3.888, 0.28, 6.385], [4.923, 3.544, 5.806], [3.361, 8.772, 9.324], [9.679, 10.195, 7.661], [9.21, 0.671, 20.075], [2.803, 2.345, 21.827], [0.078, 2.336, 22.021], [4.208, 7.586, 22.317], [2.836, 0.588, 23.778], [8.087, 0.588, 23.778], [4.698, 6.658, 14.366], [0.473, 8.702, 12.113], [0.071, 5.833, 22.026], [8.081, 4.087, 23.792], [3.685, 5.647, 18.062], [0.376, 1.232, 13.76], [6.631, 0.471, 20.053], [6.648, 3.893, 19.645], [9.454, 4.083, 22.317], [2.832, 4.085, 23.787], [0.397, 0.582, 23.836], [6.831, 0.507, 14.94], [2.795, 5.831, 21.83], [8.608, 5.402, 15.095], [8.045, 5.831, 21.831], [7.894, 2.222, 19.7], [8.054, 2.347, 21.831], [0.078, 9.331, 22.018], [3.851, 9.497, 18.112], [3.974, 7.546, 20.039], [1.545, 2.336, 23.409], [8.084, 7.584, 23.782], [1.641, 7.973, 17.126], [5.643, 7.591, 23.847], [5.216, 7.623, 18.326], [2.608, 9.295, 19.771], [1.368, 7.717, 19.807], [9.097, 3.991, 20.195], [4.208, 4.087, 22.316], [6.796, 2.339, 23.414], [5.324, 9.336, 22.025], [1.268, 2.518, 18.144], [1.193, 5.794, 18.192], [0.684, 5.426, 15.763], [9.323, 9.31, 18.162], [3.966, 4.145, 20.13], [9.096, 5.87, 18.273], [0.393, 7.584, 23.842], [2.416, 6.228, 16.447], [5.647, 0.587, 23.839], [9.459, 7.582, 22.314], [5.64, 4.087, 23.845], [7.92, 9.313, 19.677], [4.213, 0.589, 22.313], [2.832, 7.584, 23.784], [6.791, 5.836, 23.417], [5.329, 2.34, 22.024], [2.544, 2.334, 19.656], [5.321, 5.839, 22.03], [10.358, 7.493, 18.316], [2.802, 9.335, 21.828], [2.488, 5.8, 19.775], [7.732, 5.836, 19.695], [9.2, 7.599, 20.152], [1.544, 9.332, 23.409], [3.947, 0.548, 20.223], [8.054, 9.334, 21.829], [5.124, 4.143, 18.396], [0.39, 4.083, 23.843], [9.464, 0.584, 22.311], [6.794, 9.336, 23.411], [5.965, 3.53, 16.491], [6.505, 9.265, 17.87], [1.54, 5.831, 23.413], [9.04, 2.53, 17.854], [5.225, 0.482, 18.609], [9.5, 7.559, 16.27], [6.257, 5.886, 18.176], [2.902, 9.224, 15.869], [3.942, 4.846, 15.283], [2.813, 7.258, 14.664], [10.45, 4.118, 18.531], [5.695, 0.451, 12.508], [7.772, 5.968, 12.561], [8.729, 1.158, 13.349], [6.336, 5.544, 11.204], [1.383, 1.831, 11.46], [0.018, 0.776, 18.033], [9.429, 0.449, 15.866], [1.491, 0.404, 19.553], [4.983, 6.42, 12.459], [6.76, 7.31, 14.735], [7.952, 9.062, 15.781], [8.26, 2.782, 14.547], [7.717, 2.19, 16.263], [6.817, 1.534, 17.876], [1.456, 4.092, 20.113]]}, "structure_after_r2SCAN": {"cell_angstrom": [10.5, 10.5, 29.0], "elements": "O Si O O Si O O O O O O O Si Si O O Si Si O O Si O O O O O O Si Si O Si Si O Si Si Si O Si O O O Si Si O O O O O Si Si O O Si Si O O O O O O Si O O O O Si O O O O Si O O O O Hf O O Hf O O O O O O O Hf O O O O O O Hf O O O O Hf O O O Hf Hf O O Hf Hf O O O O O O O O Hf O Hf O Hf Hf O Hf O Hf O Hf O Hf Hf O Hf O O Hf O Hf Hf O O Hf O Hf O O Lu O O Lu O O Lu Sn Lu Lu O O O O Lu O Sn O O", "tags": "111010100010011100000100100111111011000101011111000100100001010010110010122222112211112221212122112212111122211111121222122221212111212122211211111111111111111111111", "positions_angstrom": [[6.38, 4.448, 14.065], [0.834, 8.925, 10.544], [4.536, 9.87, 14.69], [10.174, 3.996, 5.153], [5.592, 0.344, 14.016], [6.128, 1.006, 5.631], [5.511, 1.338, 10.056], [4.032, 7.667, 8.255], [0.287, 7.834, 7.469], [8.171, 8.088, 7.819], [6.97, 7.084, 19.681], [9.475, 1.37, 5.545], [5.433, 10.312, 6.526], [3.604, 3.985, 9.437], [9.947, 8.544, 9.773], [9.526, 2.01, 11.559], [9.619, 8.668, 8.219], [2.504, 10.096, 6.787], [2.319, 4.42, 5.532], [2.261, 8.677, 5.985], [0.765, 8.012, 5.925], [6.913, 6.871, 9.892], [1.303, 0.606, 6.414], [10.314, 9.224, 5.314], [9.083, 8.896, 13.699], [5.412, 8.695, 6.208], [7.575, 3.194, 5.455], [10.217, 5.786, 15.054], [4.742, 0.364, 11.13], [2.467, 3.192, 10.142], [7.684, 5.503, 13.962], [8.704, 2.78, 10.374], [1.023, 8.848, 14.497], [4.936, 7.294, 6.95], [5.473, 3.373, 14.911], [0.64, -0.104, 14.951], [6.409, 2.52, 7.758], [6.594, 1.3, 8.819], [6.242, 6.45, 7.398], [9.878, 3.782, 9.72], [8.523, 5.543, 8.377], [10.488, 8.119, 13.423], [10.264, 0.127, 6.198], [8.071, 1.512, 9.467], [1.721, -0.001, 16.141], [3.446, 1.016, 11.782], [4.714, 6.99, 16.285], [4.396, 9.467, 10.315], [9.132, 2.937, 5.862], [0.816, 5.0, 5.786], [6.099, 10.469, 8.008], [1.003, 0.003, 10.541], [6.217, 2.586, 6.132], [9.75, 4.507, 8.251], [10.487, 6.534, 13.649], [9.269, 3.171, 7.466], [0.504, 5.069, 7.384], [4.152, 6.164, 6.074], [0.719, 6.55, 5.221], [2.137, 8.052, 10.078], [3.755, 4.588, 6.305], [4.419, 1.689, 18.098], [2.544, 9.824, 8.379], [3.454, 4.271, 7.868], [4.855, 4.608, 10.103], [7.463, 6.754, 8.39], [5.224, 1.959, 14.196], [7.404, 3.645, 10.767], [3.888, 0.28, 6.385], [4.923, 3.544, 5.806], [3.363, 8.745, 9.286], [9.679, 10.195, 7.661], [9.468, 0.084, 19.858], [3.07, 1.746, 21.621], [0.344, 1.738, 21.816], [4.474, 6.988, 22.112], [3.102, -0.011, 23.572], [8.354, -0.01, 23.573], [4.942, 6.242, 14.274], [0.591, 8.379, 12.013], [0.338, 5.234, 21.82], [8.348, 3.489, 23.587], [3.938, 5.062, 17.884], [0.536, 0.802, 13.618], [6.882, -0.105, 19.86], [6.908, 3.31, 19.45], [9.721, 3.485, 22.112], [3.098, 3.486, 23.582], [0.663, -0.017, 23.631], [7.059, 0.078, 14.797], [3.061, 5.232, 21.624], [8.878, 4.9, 14.856], [8.311, 5.232, 21.626], [8.142, 1.643, 19.503], [8.32, 1.748, 21.626], [0.344, 8.733, 21.813], [4.111, 8.937, 17.93], [4.235, 6.963, 19.852], [1.811, 1.737, 23.204], [8.35, 6.986, 23.577], [1.908, 7.468, 17.031], [5.909, 6.992, 23.641], [5.476, 7.05, 18.163], [2.852, 8.692, 19.564], [1.623, 7.1, 19.651], [9.357, 3.409, 20.003], [4.474, 3.489, 22.111], [7.062, 1.74, 23.208], [5.59, 8.737, 21.82], [1.524, 1.93, 17.97], [1.439, 5.224, 17.974], [0.983, 4.919, 15.502], [9.525, 8.724, 17.925], [4.232, 3.553, 19.942], [9.342, 5.291, 18.071], [0.659, 6.986, 23.636], [2.681, 5.71, 16.279], [5.914, -0.011, 23.634], [9.726, 6.984, 22.109], [5.907, 3.489, 23.64], [8.163, 8.734, 19.486], [4.48, -0.009, 22.108], [3.098, 6.985, 23.579], [7.058, 5.238, 23.212], [5.595, 1.741, 21.819], [2.81, 1.739, 19.457], [5.587, 5.24, 21.825], [10.611, 6.914, 18.13], [3.068, 8.736, 21.623], [2.735, 5.21, 19.582], [7.992, 5.242, 19.498], [9.467, 7.025, 19.946], [1.81, 8.733, 23.204], [4.205, -0.042, 20.022], [8.32, 8.736, 21.624], [5.378, 3.573, 18.214], [0.656, 3.484, 23.638], [9.731, -0.015, 22.106], [7.06, 8.737, 23.206], [6.258, 3.061, 16.305], [6.764, 8.7, 17.695], [1.806, 5.233, 23.208], [9.282, 1.976, 17.677], [5.477, -0.083, 18.411], [9.798, 7.0, 16.084], [6.504, 5.316, 18.016], [3.092, 8.75, 15.723], [4.191, 4.384, 15.137], [3.039, 6.819, 14.548], [10.709, 3.538, 18.341], [5.834, 0.11, 12.401], [7.968, 5.734, 12.428], [8.899, 0.711, 13.123], [6.484, 5.388, 11.096], [1.501, 1.701, 11.478], [0.246, 0.211, 17.863], [9.661, -0.023, 15.762], [1.745, -0.202, 19.354], [5.182, 6.215, 12.374], [7.018, 6.835, 14.72], [8.236, 8.55, 15.755], [8.514, 2.299, 14.377], [7.97, 1.647, 16.071], [7.055, 0.994, 17.682], [1.719, 3.508, 19.917]]}, "run_times": ["melt and quench of 2 cells with the learned potential PET-MAD, 64 runs (165 atoms): 3,863 to 7,156 s each on 4 vCPUs (AMD EPYC).", "r²SCAN relaxation, 128 runs (165 atoms): 141 to 1,082 s each on 16 vCPUs (AMD EPYC, Intel Xeon).", "HSE06 single point, 4 runs (165 atoms): 471 to 678 s each on 16 vCPUs (AMD EPYC)."]}